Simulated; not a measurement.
{"formula": "Zr5Ni", "space_group": "Cm", "property": "plasma frequency and Fermi velocity", "method": {"name": "r²SCAN", "program": "The DFT code and BoltzTraP2 26.3.1", "known_error": "In our tests on 28 metals, its plasma frequencies missed the measured ones by 13% in the median and were mostly too high, most of all in the magnets Fe and FeSn, at 1.7 and 2.6 times the measured."}, "notes": ["BoltzTraP2 interpolated the bands from 1265 irreducible k-points. The sums over the Fermi surface are at 300 K, without spin–orbit coupling. The plasma frequency is Drude's, unscreened. All electrons are taken to have one mean free path λ, which isn't calculated. Correlations that make electrons heavier are left out."], "values": {"plasma_frequency_eV": 2.75, "rms_fermi_velocity_1e5_m_per_s": 2.23, "resistivity_times_mean_free_path_1e-16_ohm_m2": 15.8, "lowest_plasma_frequency_eV": 2.44, "highest_plasma_frequency_eV": 3.11, "resistivity_times_mean_free_path_along_best_axis_1e-16_ohm_m2": 12.8, "resistivity_times_mean_free_path_along_worst_axis_1e-16_ohm_m2": 20.2}, "structure": {"cell": {"a": 10.846, "b": 3.216, "c": 7.661, "beta": 108.48}, "sites": [["Zr", "2a", 0, 0, 0], ["Zr", "2a", 0.0416, 0, 0.413], ["Zr", "2a", 0.2973, 0, 0.1538], ["Zr", "2a", 0.3703, 0, 0.6323], ["Zr", "2a", 0.6733, 0, 0.7791], ["Ni", "2a", 0.7271, 0, 0.3775]], "relaxed_in": "r²SCAN", "starting_structure": "a calculated one from the Alexandria database"}, "ground_state": {"method": "r²SCAN", "program": "dft", "energy_above_hull_meV_per_atom": 64, "magnetic_order": "none"}, "notes_on_the_results": {"notes": ["The plasma frequency is 3.11 eV along b, 2.66 at 19° from the normal to the ab plane and 2.44 at 19° from a, with a root mean square of 2.75. On their own k-mesh, these sums have 1.24 states per eV and atom at the Fermi level.", "The resistivity times λ is 12.8 × 10⁻¹⁶ Ω m² along b, 15.9 at 23° from [101] and 20.2 at 2° from [10−1], with a harmonic mean of 15.8."]}, "run_times": {"this_property": ["r²SCAN single point with band energies, 5 runs (6 atoms, 400 k-points): from 21 s (bands at 320 k-points) to 33 s (bands at 1,265 k-points) on 16 vCPUs (Intel Xeon), summing to 2.0 min.", "BoltzTraP2, band interpolation and Boltzmann transport, 3 runs (6 atoms, 6 bands): from 3 s (184 irreducible k-points) to 8 s (1,265 irreducible k-points) on 4 vCPUs (AMD EPYC), summing to 15 s.", "Together these used 34 vCPU-minutes."]}}